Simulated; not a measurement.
{"formula": "InTaO4", "space_group": "P2/c", "property": "an insulator's optical gap, which is its quasiparticle gap less the exciton's binding", "method": {"name": "G₀W₀ with the Bethe–Salpeter equation, starting from the crystal as relaxed in r²SCAN", "program": "dft", "as_run": ["Optical gap by G₀W₀ and the Bethe–Salpeter equation, in the DFT code, from r²SCAN's states on its structure from r²SCAN. Spin–orbit coupling, phonons and the ions' screening are left out."], "by_quantity": ["optical gap: G₀W₀ and the Bethe–Salpeter equation, for the lowest exciton, which may be dark or indirect; estimated for the indirect exciton, with the direct one at 5.25 eV"], "in_general": "The lowest singlet exciton's binding energy is taken off G₀W₀'s gap from r²SCAN, which copper can make 1 eV too low. Spin–orbit coupling, phonons and the ions' screening are left out. The result missed 45 measured optical gaps above 3 eV by 0.4 eV on average, against HSE06's 0.8. It was 0.3 eV too high in d⁰ and f⁰ oxides under 5 eV, probably partly because our basis is incomplete, and averaged 0.3 too low above 5 eV. The DFT code calculates the quasiparticle levels and solves the equation. Our own scripts extrapolate both in k-points and basis, subtract the binding from the gap, and use the Wannier–Mott formula for an exciton that is too wide.", "caveats": ["No parameter was fitted to measurement, but r²SCAN is G₀W₀'s usual start here because it came nearest to measured gaps in tests, which may have included this crystal."]}, "notes": ["Optical gap by G₀W₀ and the Bethe–Salpeter equation, in the DFT code, from r²SCAN's states on its structure from r²SCAN. Spin–orbit coupling, phonons and the ions' screening are left out."], "structure": {"cell": {"a": 4.843, "b": 5.799, "c": 5.168, "beta": 91.31}, "sites": [["In", "2e", 0, 0.1772, 0.25], ["Ta", "2f", 0.5, 0.6733, 0.25], ["O", "4g", 0.2404, 0.1202, 0.5994], ["O", "4g", 0.2856, 0.3969, 0.0633]], "relaxed_in": "r²SCAN", "starting_structure": "a measured one from the Crystallography Open Database"}, "values": {"optical_gap_by_G₀W₀_and_the_Bethe–Salpeter_equation_in_eV": "5.05 (estimated for the indirect exciton, with the direct one at 5.25 eV)", "energy_of_the_lowest_direct_exciton_by_G₀W₀_and_the_Bethe–Salpeter_equation_in_eV": 5.25, "excess_of_the_least_direct_gap_over_the_band_gap_by_G₀W₀_before_the_exciton_in_eV": 0.21, "binding_energy_of_the_exciton_that_the_optical_gap_counts_in_eV": 0.66, "band_gap_by_G₀W₀_before_the_exciton_in_eV": 5.71, "is_found_to_have_a_dark_or_weak_lowest_exciton_with_no_bright_line_within_0.4_eV_(counted_as_no_if_its_brightness_isn't_calculated)": false}, "notes_on_the_results": {"notes": ["Band gap by G₀W₀: 5.71 eV, indirect, from a point near k = (0.33, 0, −0.26) to a point near k = (0.13, 0, 0.45). The least direct gap is 5.91 eV, at a point near k = (0.09, 0, 0.4). Here k is in the reciprocal axes of the conventional cell.", "On r²SCAN's bands, all moved by one shift, the equation binds the lowest singlet exciton by 0.73 eV below the least direct gap, with an electronic permittivity of 4.19 in the random-phase approximation, after numerical corrections to the 0.70 and 0.70 eV that meshes of 72 and 180 k-points give. On G₀W₀'s own levels, by a run on a coarse mesh, that becomes 0.66 eV.", "The lowest singlet is dark, with an oscillator strength under 0.0001 per nm³. It sets the optical gap all the same, since it can still absorb a little, by itself or with a phonon. The first bright line lies about 99 meV above it.", "Optical gap: 5.05 eV, with a numerical error of about 0.09 eV. That is an estimate of the indirect exciton's energy. Only the direct exciton is calculated, which lies at 5.25 eV, and the indirect one is taken to be bound as strongly. A compact exciton gains less from an indirect gap, so the real edge may lie somewhat higher. Light makes an indirect exciton only with a phonon, so absorption begins weakly.", "Spin–orbit coupling changes r²SCAN's gap by under 0.02 eV, which isn't included."], "on_the_method": {"caveats": ["Optical gap: 5.05 eV, with a numerical error of about 0.09 eV. That is an estimate of the indirect exciton's energy."], "uncertainty_of_the_calculation": {"optical gap": "0.09 eV"}}}, "run_times": {"this_calculation": ["G₀W₀@r²SCAN quasiparticle energies with their ground state, 5 runs (12 atoms): from 18 s (4 k-points, 379 bands, 100 eV screening cutoff) to 5.7 min (4 k-points, 770 bands, 165 eV screening cutoff) on 4 vCPUs, summing to 19 min.", "G₀W₀@r²SCAN quasiparticle energies with their ground state (12 atoms, 4 k-points, 1,453 bands, 260 eV screening cutoff): 3.6 min on 16 vCPUs (AMD EPYC).", "r²SCAN single point with band energies, 4 runs (12 atoms): from 5 s (72 k-points, bands at 9 k-points) to 50 s (256 k-points, bands at 32 k-points) on 4 vCPUs, summing to 76 s.", "r²SCAN single point with band energies (12 atoms, 256 k-points, bands at 53 k-points): 9 s on 16 vCPUs (Intel Xeon).", "r²SCAN DFPT permittivity and Born charges with their ground state (12 atoms, 90 k-points, 144-point k-mesh for the field's response in a reduced basis, 384-point k-mesh for the sum of the electric susceptibility): 2.2 min on 16 vCPUs (Intel Xeon).", "BSE@r²SCAN singlet and triplet excitons with their ground state and RPA screening, 5 runs (12 atoms): from 11 s (36 k-points, 12 valence and 7 conduction bands, 117 empty bands in the screening, 50 eV screening cutoff) to 4.0 min (36 k-points, 24 valence and 22 conduction bands, 380 empty bands in the screening, 110 eV screening cutoff) on 16 vCPUs, summing to 8.9 min.", "BSE@G₀W₀@r²SCAN singlet exciton with its quasiparticle energies and ground state (12 atoms, 72 k-points, 12 valence and 7 conduction bands, 329 empty bands in the screening, 100 eV screening cutoff): 12 min on 16 vCPUs (Intel Xeon).", "r²SCAN+SOC single point with band energies (12 atoms, 72 k-points, with a search for the band edges over many further k-points): 1.9 min on 16 vCPUs (AMD EPYC).", "Together these used 9.0 vCPU-hours."]}}